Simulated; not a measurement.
{"formula": "PrCo2As2", "space_group": "I4/mmm", "property": "plasma frequency and Fermi velocity", "method": {"name": "r²SCAN", "program": "Our DFT code and BoltzTraP2 26.3.1", "known_error": "In our tests on 28 metals, its plasma frequencies missed the measured ones by 13% in the median and were mostly too high, most of all in the magnets Fe and FeSn, at 1.7 and 2.6 times the measured."}, "notes": ["BoltzTraP2 interpolated the bands from 264 irreducible k-points. The sums over the Fermi surface are at 300 K, without spin–orbit coupling. The plasma frequency is Drude's, unscreened. All electrons are taken to have one mean free path λ, which isn't calculated. Correlations that make electrons heavier are left out.", "These are the figures of the magnetic order that is given, and can change much with that order.", "The remaining notes are on the crystal's structure and ground state.", "Pr is calculated as trivalent, with its 4f electrons held in the core, so their moment and levels are left out. Its PAW file is pslibrary's, regenerated with an added f projector that was set by agreement with VASP.", "r²SCAN puts the magnetic metals Cr, Fe and Co too low in energy beside many of their compounds, so one that has been made can seem unstable, most of all where that element is among its competing phases.", "r²SCAN can give a metal moments that are too large, or that the real one lacks, and can choose the wrong order."], "caution": "The crystal's structure or ground state is in some doubt; see the notes after the results.", "structure": {"cell": {"a": 4.049, "c": 10.242}, "sites": [["Pr", "2a", 0, 0, 0], ["Co", "4d", 0, 0.5, 0.25], ["As", "4e", 0, 0, 0.3617]], "relaxed_in": "r²SCAN", "starting_structure": "a calculated one from the Materials Project"}, "values": {"plasma_frequency_eV": 4.18, "rms_fermi_velocity_1e5_m_per_s": 5.23, "resistivity_times_mean_free_path_1e-16_ohm_m2": 15.4, "lowest_plasma_frequency_eV": 3.84, "highest_plasma_frequency_eV": 4.79, "resistivity_times_mean_free_path_along_best_axis_1e-16_ohm_m2": 11.8, "resistivity_times_mean_free_path_along_worst_axis_1e-16_ohm_m2": 18.1, "spin_polarisation_of_current_percent": 36}, "ground_state": {"method": "r²SCAN", "program": "our DFT code", "energy_above_hull_meV_per_atom": 65, "magnetic_order_without_4f_moments": "ferromagnetic", "kind_of_order_is_decided_in_this_method": false}, "notes_on_the_results": {"notes": ["The plasma frequency is 3.84 eV in the ab plane and 4.79 along c, with a root mean square of 4.18.", "The resistivity times λ is 18.1 × 10⁻¹⁶ Ω m² in the ab plane and 11.8 along c, with a harmonic mean of 15.4.", "The mean plasma frequency is 3.44 eV for the majority spin and 2.37 eV for the minority spin, which add in squares. In these sums the two spins have 0.21 and 0.20 states per eV and atom, with root-mean-square velocities of 5.96 and 4.29 × 10⁵ m/s. With one relaxation time, the current's spin polarisation is 36%, in favour of the majority spin.", "The remaining notes are on the crystal's structure and ground state.", "Learned potentials relaxed some other structures of this formula and put them higher, and DFT didn't calculate them, so one may still be lower.", "The magnetic order is undecided, since the lowest states are too close to rank with confidence."]}, "run_times": {"this_property": ["Our DFT code, r²SCAN single point with band energies (5 atoms, 1,152 k-points, bands at 89 k-points, spin-polarised): 24 s on 4 vCPUs (AMD EPYC).", "Our DFT code, r²SCAN single point with band energies, 2 runs (5 atoms, 1,152 k-points, spin-polarised): 13 s (bands at 320 k-points) and 16 s (bands at 264 k-points) on 16 vCPUs (AMD EPYC).", "BoltzTraP2, band interpolation and Boltzmann transport, 2 runs (5 atoms, 8 bands): 8 s (89 irreducible k-points) and 8 s (264 irreducible k-points) on 4 vCPUs (AMD EPYC).", "Together these used 10 vCPU-minutes."]}}